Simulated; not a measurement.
{"film": "amorphous Ta₂O₅", "guest": "Mo", "charge": "+5", "method": "Plane-wave PAW DFT in our DFT code, at Γ, in fixed periodic cells with one added atom of the guest. Many starts were proposed by a learned potential, and r²SCAN found every structure here, with a cutoff of 330 eV, coarse grids and a held total spin. Energies are single points at those structures, with a free spin and the program's search for lower electronic states, in r²SCAN, r²SCAN+rVV10 and PBEsol at 570 eV, and in HSE06 and DD-PBE0 at 510 eV. (The cutoffs are smooth, and the program's warnings quote their upper ends, 10% higher.) Another method may prefer another site, spin or path than r²SCAN's. DD-PBE0 is PBE0 with 1/ε∞ of exact exchange, here 0.23. A full shell with a wide gap was tested for a magnetic state only in r²SCAN. There is no spin–orbit coupling, and no thermal or zero-point term. A cell's highest filled and lowest empty Kohn–Sham levels are given where they lie at the guest, shifted for its images, which can put them outside the gap.", "cells": "The film is modelled by 6 periodic cells, with no surface, which were chosen from 8 for a low energy and a wide gap. First the learned potential PET-MAD-S 1.6 quenched them from the melt at a median rate of about 70 K/ps, with springs to keep hot anions from pairing. r²SCAN, in an earlier build of our DFT code, then aged each by keeping whichever of over 100 local disturbances lowered it, and r²SCAN+rVV10 relaxed it to zero stress. This record uses 3 of them.", "check_against_measurements": "This film and charge haven't been checked. In the method's main check, which it missed, singly charged ions' barriers in SiO₂ and As₂Se₃ were about a quarter too low. Six looser comparisons were from 56% too low to 31% too high, and four disputed or doubtful measurements were missed by factors of 2 to 9.", "known_errors": "Cells' barriers scatter by a median 21% of their mean. A missed chain leaves a barrier too high, and a missed site too low. Searched twice as hard from another seed, 11 barriers under 2.8 eV moved by a mean of 7% (37% at worst). Higher ones are usually too high: 11 moved by a mean of 12% (39% at worst), mostly downwards. The RPA, at r²SCAN's structures, differed from 113 full shells' barriers by a mean of 4%, and VASP's r²SCAN from 14 barriers by 1%. In cells four times as large, 9 barriers at charge +1 moved by a mean of 1.4%, and 3 other saddles weren't found again. Real films have rarer and deeper traps, and other defects, than a few small cells do.", "film_alone": {"atoms_in_a_cell": {"O": 75, "Ta": 30}, "density_g_per_cm3": 7.82, "r²SCAN_permittivity_at_Γ_as_a_median_of_three_cells": {"static": 22.33, "optical": 4.35}, "gap_at_Γ_eV": {"r²SCAN": 3.74, "r²SCAN+rVV10": 3.73, "PBEsol": 3.27, "HSE06": 4.81, "DD-PBE0": 5.39}}, "definitions": "A cell's barrier is the highest top on the lowest chain of hops found that takes the guest from its lowest site to a site at least 10 Å away, and counts from the lowest site. The search, in r²SCAN, pulled the guest from the low sites in many directions, ran elastic bands between some of them, converged the saddles that mattered, and relaxed to both sides of each. The other methods were run only at the first site and r²SCAN's one or two highest tops, so they can miss their own highest. It's that atom's own barrier, with no field and no other defect. The charge is the whole cell's, and the barrier has no correction for its images. The film's strain energy is that of its atoms as they stand, with the guest taken away, over the untouched film. Its lasting change compares the last site with the first, each emptied and relaxed. Two of the film's atoms count as bonded up to 0.33 Å over their covalent radii's sum, unless both are Si, Ge, B or P and they share two or more N, O or C neighbours. A bond is listed as broken or made only if their distance also changes by over 0.5 Å, and a metal's contacts with metals, Si or Ge aren't listed.", "this_charge's_mean_energy_over_the_stablest_at_mid-gap_eV": {"r²SCAN": 0.0, "HSE06": 0.0}, "methods_spread_percent_of_r²SCAN's": 9, "methods_agree_on_the_cells'_order": true, "rates": {"about": "log₁₀ of the rate a second of such a move, from each method's mean barrier, with an assumed prefactor of 10¹³ a second, no field, and the film and the charge unchanged. An error of 0.2 eV is 1.5 powers of ten at 400 °C.", "100 °C": {"r²SCAN": -31.2, "r²SCAN+rVV10": -31.3, "PBEsol": -28.1, "HSE06": -31.8, "DD-PBE0": -31.7, "r²SCAN's_slowest_and_fastest_cells": [-39.9, -19.5]}, "400 °C": {"r²SCAN": -11.5, "r²SCAN+rVV10": -11.6, "PBEsol": -9.8, "HSE06": -11.9, "DD-PBE0": -11.8, "r²SCAN's_slowest_and_fastest_cells": [-16.3, -5.0]}}, "by_cell": {"cell 2": {"search": "9 paths that a learned potential proposed, 383 pulls and 26 bands met 319 sites and 58 converged saddles, in 23,605 force calls, of which the last 2,932 gained little or nothing.", "r²SCAN": {"lowest_site": {"film's_bonds_changed": {"broken": {"Ta–O": 13}, "made": {"Ta–O": 15}}, "guest's_Bader_charge_e": 2.58, "cell's_moment_μB": 1.0, "guest's_Hirshfeld_moment_μB": 0.77, "highest_filled_level": {"over_the_film's_valence_edge_eV": 1.49, "share_on_the_guest": 0.57}, "lowest_empty_level": {"over_the_film's_valence_edge_eV": 2.59, "share_on_the_guest": 0.48}, "film's_strain_energy_eV": 12.29}, "highest_top": {"distance_from_the_lowest_site_Å": 11.2, "film's_bonds_changed_since_then": {"broken": {"Ta–O": 22}, "made": {"Ta–O": 21}}, "guest's_Bader_charge_e": 2.52, "cell's_moment_μB": 1.0, "guest's_Hirshfeld_moment_μB": 0.76, "highest_filled_level": {"over_the_film's_valence_edge_eV": -0.19, "share_on_the_guest": 0.54}, "lowest_empty_level": {"over_the_film's_valence_edge_eV": 1.4, "share_on_the_guest": 0.5}, "film's_strain_energy_eV": 11.53, "atoms_within_3.6_Å_of_the_guest_xyz": "O 1.09 -1.27 0.16; O -1.70 -0.19 0.94; O 1.23 1.15 -0.97; O 0.43 0.48 1.96; O -0.30 -1.18 -1.80; O -1.02 1.26 -2.02; Ta 0.57 0.25 -2.77; O 0.08 -2.18 2.01; Ta -1.12 -0.81 2.74; O 3.06 -0.10 0.92; O -2.86 -1.35 -0.82; Ta 2.09 -1.06 2.30; O 0.24 3.28 -0.03; O 2.39 -0.63 -2.20; Ta -1.58 -2.76 -1.68"}, "hops": [{"top_eV": 3.2, "top_is": "the highest point of a pull or a band, as no saddle converged", "neighbours_at_the_top_Å": "O 1.68, O 2.00, O 2.06, O 2.10, O 2.15, O 2.40", "next_site_eV": 1.32, "guest_moves_Å": 3.3, "film's_largest_move_Å": 2.3, "lesser_sites_passed": 3}, {"top_eV": 3.35, "neighbours_at_the_top_Å": "O 1.82, O 1.82, O 2.01, O 2.06, O 2.14, O 2.71", "next_site_eV": 0.71, "neighbours_there_Å": "O 1.84, O 1.87, O 1.91, O 2.03, O 2.19, O 2.42", "guest_moves_Å": 3.6, "film's_largest_move_Å": 3.8, "lesser_sites_passed": 3}, {"top_eV": 2.95, "neighbours_at_the_top_Å": "O 1.66, O 1.92, O 2.06, O 2.09, O 2.16, O 2.71", "next_site_eV": 1.42, "guest_moves_Å": 3.6, "film's_largest_move_Å": 3.6, "lesser_sites_passed": 3}, {"top_eV": 2.89, "top_is": "the highest point of a pull or a band, as no saddle converged", "neighbours_at_the_top_Å": "O 1.67, O 1.95, O 2.00, O 2.16, O 2.25", "next_site_eV": 1.57, "guest_moves_Å": 2.4, "film's_largest_move_Å": 2.4, "lesser_sites_passed": 2}, {"top_eV": 3.72, "neighbours_at_the_top_Å": "O 1.74, O 1.84, O 1.97, O 2.13, O 2.19, O 2.42, O 2.70", "next_site_eV": 0.72, "neighbours_there_Å": "O 1.72, O 1.89, O 1.94, O 1.97, O 2.05, O 2.64", "guest_moves_Å": 6.0, "film's_largest_move_Å": 1.5, "lesser_sites_passed": 17}, {"top_eV": 3.92, "next_site_eV": 1.68, "neighbours_there_Å": "O 1.75, O 1.87, O 2.01, O 2.08, O 2.15, O 2.22", "guest_moves_Å": 6.6, "film's_largest_move_Å": 4.1, "lesser_sites_passed": 14}], "film's_bonds_changed_at_the_end": {"broken": {"Ta–O": 20}, "made": {"Ta–O": 20}}, "lasting_change_in_the_film_eV": 0.87}}, "cell 3": {"search": "4 paths that a learned potential proposed, 839 pulls and 24 bands met 575 sites and 75 converged saddles, in 46,757 force calls, of which the last 2,249 gained little or nothing.", "r²SCAN": {"lowest_site": {"film's_bonds_changed": {"broken": {"Ta–O": 4}, "made": {"Ta–O": 4}}, "guest's_Bader_charge_e": 2.66, "cell's_moment_μB": 1.0, "guest's_Hirshfeld_moment_μB": 0.75, "highest_filled_level": {"over_the_film's_valence_edge_eV": 1.33, "share_on_the_guest": 0.57}, "lowest_empty_level": {"over_the_film's_valence_edge_eV": 2.29, "share_on_the_guest": 0.53}, "film's_strain_energy_eV": 11.63, "atoms_within_3.6_Å_of_the_guest_xyz": "O 1.45 0.35 0.93; O 0.15 -0.30 -1.82; O -1.59 -0.26 0.98; O -0.50 1.84 -0.33; O 0.06 -2.19 0.18; O 2.56 -1.51 -0.38; O -2.38 -2.06 -0.92; Ta 3.46 0.08 0.12; O -2.91 0.29 -1.94; Ta -3.00 0.57 1.87"}, "highest_top": {"distance_from_the_lowest_site_Å": 7.0, "film's_bonds_changed_since_then": {"broken": {"Ta–O": 9}, "made": {"Ta–O": 12}}, "guest's_Bader_charge_e": 2.49, "cell's_moment_μB": 1.0, "guest's_Hirshfeld_moment_μB": 0.81, "highest_filled_level": {"over_the_film's_valence_edge_eV": 0.65, "share_on_the_guest": 0.6}, "lowest_empty_level": {"over_the_film's_valence_edge_eV": 1.8, "share_on_the_guest": 0.59}, "film's_strain_energy_eV": 12.73}, "hops": [{"top_eV": 2.7, "top_is": "the highest point of a pull or a band, as no saddle converged", "neighbours_at_the_top_Å": "O 1.74, O 1.82, O 1.90, O 1.99, O 2.16", "next_site_eV": 0.86, "guest_moves_Å": 1.9, "film's_largest_move_Å": 2.5, "lesser_sites_passed": 9}, {"top_eV": 2.77, "top_is": "the highest point of a pull or a band, as no saddle converged", "next_site_eV": 1.05, "guest_moves_Å": 0.9, "film's_largest_move_Å": 1.6, "lesser_sites_passed": 2}, {"top_eV": 2.71, "next_site_eV": 1.36, "neighbours_there_Å": "O 1.79, O 1.80, O 1.85, O 1.97, O 2.14", "guest_moves_Å": 1.3, "film's_largest_move_Å": 1.3, "lesser_sites_passed": 3}, {"top_eV": 3.45, "neighbours_at_the_top_Å": "O 1.75, O 1.84, O 1.96, O 2.02, O 2.06", "next_site_eV": 1.19, "neighbours_there_Å": "O 1.75, O 1.92, O 1.93, O 2.08, O 2.12, O 2.16", "guest_moves_Å": 2.0, "film's_largest_move_Å": 2.6}, {"top_eV": 3.48, "top_is": "the highest point of a pull or a band, as no saddle converged", "next_site_eV": 0.32, "guest_moves_Å": 5.5, "film's_largest_move_Å": 2.4, "lesser_sites_passed": 4}, {"top_eV": 2.69, "next_site_eV": 2.24, "neighbours_there_Å": "O 1.95, O 1.97, O 1.99, O 2.03, O 2.03, O 2.05, O 2.21", "guest_moves_Å": 3.1, "film's_largest_move_Å": 1.3, "lesser_sites_passed": 5}], "film's_bonds_changed_at_the_end": {"broken": {"Ta–O": 13}, "made": {"Ta–O": 15}}, "lasting_change_in_the_film_eV": -2.88}}}, "doubts": ["Some of these results are doubtful; see the notes after them."], "notes_on_the_results": {"doubts": ["In cell 2 the guest leaves the film damaged, so a lower way probably exists, which may be a collective one.", "The highest top in cell 3 is the highest point of a pull or a band, as no saddle converged, so it's rough, and more often too high than too low."]}, "run_times": ["further relaxations at one charge, in r²SCAN at the searches' cutoff, in our DFT code, 3 runs (106 atoms): 1,655 to 2,690 s each on 16 vCPUs (AMD EPYC, AMD EPYC 9755).", "a stretch of the search for hops, in r²SCAN at the searches' cutoff, in our DFT code, 6 runs (106 atoms): 4 to 9,626 s each on 16 vCPUs (AMD EPYC, Intel Xeon).", "searches for saddles and their ends with a learned potential, and not DFT, 8 runs (106 atoms): 339 to 1,002 s each on one shared H100.", "saddles from proposed paths, in r²SCAN at the searches' cutoff, in our DFT code, 4 runs (106 atoms): 192 to 520 s each on one H100.", "a stretch of the search for hops, in r²SCAN at the searches' cutoff, in our DFT code, 9 runs (106 atoms): 616 to 3,443 s each on one H100.", "bands that could complete a lower chain, in r²SCAN at the searches' cutoff, in our DFT code, 3 runs (106 atoms): 51 to 137 s each on one H100.", "relaxations of the film with the guest taken out, in r²SCAN at the searches' cutoff, in our DFT code, 4 runs (105 atoms): 288 to 2,881 s each on 4 vCPUs (AMD EPYC 9755, Intel Xeon).", "single points in r²SCAN, with the search for lower states, in our DFT code, 13 runs (105 to 106 atoms): 163 to 2,477 s each on 8 vCPUs (AMD EPYC, AMD EPYC 9755, Intel Xeon).", "single points in r²SCAN, then r²SCAN+rVV10, then PBEsol, with the search for lower states, in our DFT code, 9 runs (106 atoms): 310 to 638 s each on 8 vCPUs (AMD EPYC, AMD EPYC 9755, Intel Xeon, Intel Xeon Platinum 8488C).", "single points in HSE06, then DD-PBE0, with the search for lower states, in our DFT code, 9 runs (106 atoms): 30 to 59 s each on one H100."]}